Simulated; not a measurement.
{"series": "Ions by the loss of X from HfH2X, in the gas", "what_changes": "the ligand X", "about": "These values are gathered from the members' own records, and the series may have further members that aren't given here. A pair of members is compared in the methods that have both. The methods disagree on it if two put it in opposite orders, each by more than any stated margin, and it's otherwise too close to tell if one is within that margin. Signs are counted likewise. A percentage is null where the mean size is within the margin. Agreement between methods doesn't show that they're right.", "quantities": [{"quantity": "the threshold at 0 K of dissociative attachment, with the electron on what is lost, in eV", "methods_and_checks": ["A threshold is the least energy that an electron has to bring for the parts at rest, with no barrier or resonance calculated, and a negative one means that the step gives out energy. Single points in PySCF, in a triple-zeta basis with diffuse functions (quadruple zeta for CCSD(T)), on ωB97X-D3(BJ) structures, with a shared spin–orbit shift and, unless the value is vertical, zero-point energy. A member may never have been made. Each ion has the lowest form that any start reached. Other isomers weren't searched for, and may lie lower. Thresholds of attachment aren't checked against measurements."], "members": [{"member": "e⁻ + HfCpH2 → HfH2 + Cp⁻ (X = Cp)", "note": "In ωB97M-V, HfH2 is a mixture of spins (⟨S²⟩ is 0.32, against 0.00 for a pure singlet), and no energy is corrected for that.", "ωB97M-V": 2.97, "PBE0-D3(BJ)": 3.03, "r²SCAN-D4": 3.03, "B2GP-PLYP-D3(BJ)": 3.14, "CCSD(T)": 2.98}, {"member": "e⁻ + HfH3 → HfH2 + H⁻ (X = H)", "note": "In ωB97M-V, HfH2 is a mixture of spins (⟨S²⟩ is 0.32, against 0.00 for a pure singlet), and no energy is corrected for that.", "ωB97M-V": 2.38, "PBE0-D3(BJ)": 2.53, "r²SCAN-D4": 2.51, "B2GP-PLYP-D3(BJ)": 2.65, "CCSD(T)": 2.4}, {"member": "e⁻ + HfH2F → HfH2 + F⁻ (X = F)", "note": "HfH2F keeps 1 imaginary mode, of up to 115i cm⁻¹, which pushing the atoms that way didn't remove. In ωB97M-V, HfH2 is a mixture of spins (⟨S²⟩ is 0.32, against 0.00 for a pure singlet), and no energy is corrected for that.", "ωB97M-V": 3.69, "PBE0-D3(BJ)": 3.77, "r²SCAN-D4": 3.9, "B2GP-PLYP-D3(BJ)": 3.8, "CCSD(T)": 3.71}, {"member": "e⁻ + HfH2Cl → HfH2 + Cl⁻ (X = Cl)", "note": "In ωB97M-V, HfH2 is a mixture of spins (⟨S²⟩ is 0.32, against 0.00 for a pure singlet), and no energy is corrected for that.", "ωB97M-V": 1.81, "PBE0-D3(BJ)": 1.92, "r²SCAN-D4": 1.98, "B2GP-PLYP-D3(BJ)": 2.01, "CCSD(T)": 1.86}], "agreement": {"margin": 0.05, "all methods": {"on_each_member's_sign": {"agree": 4, "disagree": 0}, "on_each_pair's_order": {"agree": 6, "disagree": 0}}, "PBE0-D3(BJ) against ωB97M-V": {"on_each_member's_sign": {"agree": 4, "disagree": 0}, "on_each_pair's_order": {"agree": 6, "disagree": 0}, "mean_difference": 0.1, "mean_absolute_difference_as_percent_of_the_mean_size": 3.7, "mean_absolute_difference_in_changes_between_members_as_percent_of_their_mean_size": 4.8}, "r²SCAN-D4 against ωB97M-V": {"on_each_member's_sign": {"agree": 4, "disagree": 0}, "on_each_pair's_order": {"agree": 6, "disagree": 0}, "mean_difference": 0.142, "mean_absolute_difference_as_percent_of_the_mean_size": 5.3, "mean_absolute_difference_in_changes_between_members_as_percent_of_their_mean_size": 7.9}, "B2GP-PLYP-D3(BJ) against ωB97M-V": {"on_each_member's_sign": {"agree": 4, "disagree": 0}, "on_each_pair's_order": {"agree": 6, "disagree": 0}, "mean_difference": 0.187, "mean_absolute_difference_as_percent_of_the_mean_size": 6.9, "mean_absolute_difference_in_changes_between_members_as_percent_of_their_mean_size": 8.2}, "CCSD(T) against ωB97M-V": {"on_each_member's_sign": {"agree": 4, "disagree": 0}, "on_each_pair's_order": {"agree": 6, "disagree": 0}, "mean_difference": 0.025, "mean_absolute_difference_as_percent_of_the_mean_size": 0.9, "mean_absolute_difference_in_changes_between_members_as_percent_of_their_mean_size": 1.9}}}, {"quantity": "the threshold at 0 K of dissociative ionisation, in eV", "methods_and_checks": ["A threshold is the least energy that an electron has to bring for the parts at rest, with no barrier or resonance calculated, and a negative one means that the step gives out energy. Single points in PySCF, in a triple-zeta basis with diffuse functions (quadruple zeta for CCSD(T)), on ωB97X-D3(BJ) structures, with a shared spin–orbit shift and, unless the value is vertical, zero-point energy. A member may never have been made. Each ion has the lowest form that any start reached. Other isomers weren't searched for, and may lie lower. The check that follows covers only the members that are marked as within it. On 16 measured thresholds of dissociative ionisation (of halomethanes, three hydrides and three carbonyls), ωB97M-V is off by a mean of 0.25 eV (2.1%), which passes the limit of 3% that was set beforehand, as do its trends."], "members": [{"member": "e⁻ + HfCpH2 → HfH2⁺ + Cp + 2 e⁻ (X = Cp)", "ωB97M-V": 11.83, "PBE0-D3(BJ)": 11.78, "r²SCAN-D4": 11.79, "B2GP-PLYP-D3(BJ)": 11.93, "CCSD(T)": 11.87}, {"member": "e⁻ + HfH3 → HfH2⁺ + H + 2 e⁻ (X = H)", "ωB97M-V": 10.21, "PBE0-D3(BJ)": 10.14, "r²SCAN-D4": 10.27, "B2GP-PLYP-D3(BJ)": 10.12, "CCSD(T)": 10.21}, {"member": "e⁻ + HfH2F → HfH2⁺ + F + 2 e⁻ (X = F)", "note": "HfH2F keeps 1 imaginary mode, of up to 115i cm⁻¹, which pushing the atoms that way didn't remove.", "ωB97M-V": 14.1, "PBE0-D3(BJ)": 14.02, "r²SCAN-D4": 14.26, "B2GP-PLYP-D3(BJ)": 14.11, "CCSD(T)": 14.13}, {"member": "e⁻ + HfH2Cl → HfH2⁺ + Cl + 2 e⁻ (X = Cl)", "ωB97M-V": 12.47, "PBE0-D3(BJ)": 12.46, "r²SCAN-D4": 12.62, "B2GP-PLYP-D3(BJ)": 12.48, "CCSD(T)": 12.46}], "agreement": {"margin": 0.05, "all methods": {"on_each_member's_sign": {"agree": 4, "disagree": 0}, "on_each_pair's_order": {"agree": 6, "disagree": 0}}, "PBE0-D3(BJ) against ωB97M-V": {"on_each_member's_sign": {"agree": 4, "disagree": 0}, "on_each_pair's_order": {"agree": 6, "disagree": 0}, "mean_difference": -0.0525, "mean_absolute_difference_as_percent_of_the_mean_size": 0.4, "mean_absolute_difference_in_changes_between_members_as_percent_of_their_mean_size": 1.9}, "r²SCAN-D4 against ωB97M-V": {"on_each_member's_sign": {"agree": 4, "disagree": 0}, "on_each_pair's_order": {"agree": 6, "disagree": 0}, "mean_difference": 0.0825, "mean_absolute_difference_as_percent_of_the_mean_size": 0.8, "mean_absolute_difference_in_changes_between_members_as_percent_of_their_mean_size": 5.6}, "B2GP-PLYP-D3(BJ) against ωB97M-V": {"on_each_member's_sign": {"agree": 4, "disagree": 0}, "on_each_pair's_order": {"agree": 6, "disagree": 0}, "mean_difference": 0.0075, "mean_absolute_difference_as_percent_of_the_mean_size": 0.4, "mean_absolute_difference_in_changes_between_members_as_percent_of_their_mean_size": 4.6}, "CCSD(T) against ωB97M-V": {"on_each_member's_sign": {"agree": 4, "disagree": 0}, "on_each_pair's_order": {"agree": 6, "disagree": 0}, "mean_difference": 0.015, "mean_absolute_difference_as_percent_of_the_mean_size": 0.2, "mean_absolute_difference_in_changes_between_members_as_percent_of_their_mean_size": 1.5}}}, {"quantity": "the threshold at 0 K of dissociative attachment, with the electron on what remains, in eV", "methods_and_checks": ["A threshold is the least energy that an electron has to bring for the parts at rest, with no barrier or resonance calculated, and a negative one means that the step gives out energy. Single points in PySCF, in a triple-zeta basis with diffuse functions (quadruple zeta for CCSD(T)), on ωB97X-D3(BJ) structures, with a shared spin–orbit shift and, unless the value is vertical, zero-point energy. A member may never have been made. Each ion has the lowest form that any start reached. Other isomers weren't searched for, and may lie lower. Thresholds of attachment aren't checked against measurements."], "members": [{"member": "e⁻ + HfCpH2 → HfH2⁻ + Cp (X = Cp)", "note": "In the reference determinant of B2GP-PLYP-D3(BJ), HfH2⁻ is a mixture of spins (⟨S²⟩ is 1.10, against 0.75 for a pure doublet), which makes B2GP-PLYP-D3(BJ) less sure.", "ωB97M-V": 4.22, "PBE0-D3(BJ)": 4.18, "r²SCAN-D4": 4.09, "B2GP-PLYP-D3(BJ)": 4.47, "CCSD(T)": 4.12}, {"member": "e⁻ + HfH3 → HfH2⁻ + H (X = H)", "note": "In the reference determinant of B2GP-PLYP-D3(BJ), HfH2⁻ is a mixture of spins (⟨S²⟩ is 1.10, against 0.75 for a pure doublet), which makes B2GP-PLYP-D3(BJ) less sure.", "ωB97M-V": 2.61, "PBE0-D3(BJ)": 2.53, "r²SCAN-D4": 2.57, "B2GP-PLYP-D3(BJ)": 2.65, "CCSD(T)": 2.45}, {"member": "e⁻ + HfH2F → HfH2⁻ + F (X = F)", "note": "HfH2F keeps 1 imaginary mode, of up to 115i cm⁻¹, which pushing the atoms that way didn't remove. In the reference determinant of B2GP-PLYP-D3(BJ), HfH2⁻ is a mixture of spins (⟨S²⟩ is 1.10, against 0.75 for a pure doublet), which makes B2GP-PLYP-D3(BJ) less sure.", "ωB97M-V": 6.49, "PBE0-D3(BJ)": 6.41, "r²SCAN-D4": 6.56, "B2GP-PLYP-D3(BJ)": 6.64, "CCSD(T)": 6.38}, {"member": "e⁻ + HfH2Cl → HfH2⁻ + Cl (X = Cl)", "note": "In the reference determinant of B2GP-PLYP-D3(BJ), HfH2⁻ is a mixture of spins (⟨S²⟩ is 1.10, against 0.75 for a pure doublet), which makes B2GP-PLYP-D3(BJ) less sure.", "ωB97M-V": 4.86, "PBE0-D3(BJ)": 4.86, "r²SCAN-D4": 4.92, "B2GP-PLYP-D3(BJ)": 5.01, "CCSD(T)": 4.71}], "agreement": {"margin": 0.05, "all methods": {"on_each_member's_sign": {"agree": 4, "disagree": 0}, "on_each_pair's_order": {"agree": 6, "disagree": 0}}, "PBE0-D3(BJ) against ωB97M-V": {"on_each_member's_sign": {"agree": 4, "disagree": 0}, "on_each_pair's_order": {"agree": 6, "disagree": 0}, "mean_difference": -0.05, "mean_absolute_difference_as_percent_of_the_mean_size": 1.1, "mean_absolute_difference_in_changes_between_members_as_percent_of_their_mean_size": 2.3}, "r²SCAN-D4 against ωB97M-V": {"on_each_member's_sign": {"agree": 4, "disagree": 0}, "on_each_pair's_order": {"agree": 6, "disagree": 0}, "mean_difference": -0.01, "mean_absolute_difference_as_percent_of_the_mean_size": 1.7, "mean_absolute_difference_in_changes_between_members_as_percent_of_their_mean_size": 5.7}, "B2GP-PLYP-D3(BJ) against ωB97M-V": {"on_each_member's_sign": {"agree": 4, "disagree": 0}, "on_each_pair's_order": {"agree": 6, "disagree": 0}, "mean_difference": 0.147, "mean_absolute_difference_as_percent_of_the_mean_size": 3.2, "mean_absolute_difference_in_changes_between_members_as_percent_of_their_mean_size": 5.1}, "CCSD(T) against ωB97M-V": {"on_each_member's_sign": {"agree": 4, "disagree": 0}, "on_each_pair's_order": {"agree": 6, "disagree": 0}, "mean_difference": -0.13, "mean_absolute_difference_as_percent_of_the_mean_size": 2.9, "mean_absolute_difference_in_changes_between_members_as_percent_of_their_mean_size": 1.8}}}]}